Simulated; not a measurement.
{"formula": "BiVO4", "space_group": "I4_1/amd", "property": "the elastic constants, and the bulk, shear and Young's moduli", "method": {"name": "small strains, starting from the crystal as relaxed in PBE+D3", "program": "our DFT code", "run_in": "PBE+D3", "as_run": ["Our DFT code strained the relaxed crystal, in PBE+D3."], "in_general": "The cell is strained slightly along each independent direction, its atoms are relaxed, and the elastic constants are read from the stresses, in the ground state's own method and magnetic order. The moduli are Hill's means for a dense polycrystal at 0 K. They say how a perfect crystal gives at first, and nothing of when it yields or breaks. Our DFT code, VASP or ABINIT gives the forces and stresses, and our own scripts fit the constants to them. Outside our DFT code they also relax the atoms, and they correct VASP's stress for its cutoff."}, "notes": ["Our DFT code strained the relaxed crystal, in PBE+D3."], "caution": "Some of these results are doubtful; see the notes after them.", "values": {"bulk_modulus_in_GPa": 117, "shear_modulus_in_GPa": 35, "Young's_modulus_in_GPa": 97}, "structure": {"origin_choice": 2, "cell": {"a": 7.329, "c": 6.459}, "sites": [["Bi", "4a", 0, 0.75, 0.125], ["V", "4b", 0, 0.25, 0.375], ["O", "16h", 0, 0.0684, 0.206]], "relaxed_in": "PBE+D3", "starting_structure": "a measured one from the Crystallography Open Database"}, "notes_on_the_results": {"notes": ["Elastic constants in GPa (atoms relaxed under strains of about 1%, x along a and y in the plane of a and b): C₁₁ = 198, C₁₂ = 41.2, C₁₃ = 85.3, C₃₃ = 267, C₄₄ = 35.1, C₆₆ = 8.7.", "A polycrystal, by Hill's mean: bulk modulus 117 GPa, shear modulus 35.4 GPa, Young's modulus 96.6 GPa, Poisson's ratio 0.36. The crystal is so anisotropic that the mean is only a rough guide, since Reuss's and Voigt's bounds put the shear modulus between 25.1 and 45.8 GPa."]}, "run_times": {"this_calculation": ["Our DFT code, PBE+D3 relaxation in a fixed cell for the elastic constants, 2 runs (12 atoms, 5×5×5 k-mesh, 6 steps): 9 to 13 s each on 16 vCPUs.", "Our DFT code, PBE+D3 relaxation in a fixed cell for the elastic constants, 2 runs (12 atoms, 5×5×5 k-mesh, 4 steps): 21 to 22 s each on 4 vCPUs (Intel Xeon).", "Together these used 8.7 vCPU-minutes."]}}